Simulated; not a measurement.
{"formula": "BaSiB2Se6", "space_group": "P1", "property": "vacancy", "of": {"defect": "Si vacancy", "ends_as": "another defect, in which one B atom has moved into the empty site", "charge": 0}, "method": {"name": "r²SCAN supercell, relaxed in a fixed cell", "program": "dft", "known_error": "In 25 pure metals the vacancy's energy was 0.3 eV from the measured one on average and up to 1.1 eV off, and five vacancies other than O's in compounds with a gap were 0.2 to 1.1 eV too low; no alloy or metallic compound was checked, and of magnetic compounds only two oxides, whose O vacancies were 0.3 and 0.9 eV too high."}, "notes": ["It is in a supercell of 60 atoms that repeats every 11.5 Å.", "In the compound the chemical potential of Si is at most its element's, and wherever it is lower, the vacancy costs less by as much.", "Only the neutral defect was calculated, though in a crystal with a gap a charged one may cost less.", "The remaining notes are on the crystal's structure and ground state.", "The gap in r²SCAN is typically 20 to 30% too narrow, by our tests."], "structure": {"cell": {"a": 6.141, "b": 6.246, "c": 6.328, "alpha": 102.12, "beta": 98.9, "gamma": 100.71}, "sites": [["Ba", "1a", 0, 0, 0], ["Si", "1a", 0.4552, 0.2033, 0.5976], ["B", "1a", 0.1884, 0.609, 0.4348], ["B", "1a", 0.6118, 0.468, 0.195], ["Se", "1a", 0.1268, 0.3177, 0.5481], ["Se", "1a", 0.3087, 0.5653, 0.1497], ["Se", "1a", 0.3971, 0.8675, 0.696], ["Se", "1a", 0.5681, 0.1563, 0.2666], ["Se", "1a", 0.7277, 0.4254, 0.895], ["Se", "1a", 0.8834, 0.7137, 0.3986]], "relaxed_in": "r²SCAN", "starting_structure": "a guess, made by putting other elements into another crystal's structure, and relaxing or resizing it with learned potentials"}, "values": {"formation_energy_with_its_atom_put_in_its_element_eV": 2.77, "the_same_with_no_atom_moved_eV": 4.78, "element_as": "Si (space group Fd-3m)", "change_of_net_moment_muB": 0.0}, "ground_state": {"method": "r²SCAN", "program": "dft", "energy_above_hull_meV_per_atom": 10, "magnetic_order": "none"}, "notes_on_the_results": {"notes": ["Relaxing moves the nearest atoms: 4 Se by 0.05 to 0.43 Å inwards. That counts only the distance from the site, and the whole move is up to 1.19 Å. One B atom has left its own site and ends in the empty one. The distances that shorten by 0.4 Å or more, to under 3.6 Å, are 1 B–Se from 4.08 to 2.00 Å, 1 Se–Se from 3.40 to 2.37 Å, 1 B–Se from 4.45 to 2.06 Å, 1 B–Se from 5.51 to 2.08 Å, 1 Se–Se from 3.51 to 2.46 Å, 1 Se–Se from 3.87 to 3.34 Å and 2 more, which may include new bonds. One further B atom moves by 3.5 Å.", "The crystal's gap in r²SCAN is 2.65 eV, and the vacancy leaves 2.0 empty states in it, about 1.5 eV above the valence band, and 2.0 empty states in it, about 1.9 eV above the valence band. Its filled levels lie up to about 0.2 eV above the valence band.", "A learned potential (PET-OMat) gave DFT its first guess. It also pushed the atoms around this vacancy to look for other minima, and the lowest that it reached in that way led DFT to a higher form. Ten further starting structures for DFT had a new bond or two between the vacancy's anions, or one anion moved into the empty site. Those gave no clearly lower form. The potential also relaxed nearby atoms of other elements into the empty site. Only its lowest result was a further starting structure for DFT, with one B moved in from 3.5 Å away. That led to the lowest form. A form with the site still empty could persist behind a barrier, which wasn't calculated. Such a search can miss a still lower form. Also relaxed: the same site from a pushed guess, 0.16 eV higher (its largest move is Se's 0.80 Å, its shortest new contact is Se–Se at 2.38 Å and its highest filled level lies about 0.5 eV above the valence band); the same site from a starting structure with bonded anions, 0.22 eV higher (its largest move is Se's 1.44 Å, its shortest new contact is Se–Se at 2.37 Å and its highest filled level lies about 0.7 eV above the valence band); the same site from its first guess, 0.25 eV higher (its largest move is Se's 0.90 Å and its shortest new contact is Se–Se at 2.40 Å); the same site from the undistorted crystal, 0.37 eV higher; the same site from a starting structure with an anion in the empty site, 0.52 eV higher; the same site from a starting structure with an anion in the empty site, 0.70 eV higher; the same site from a starting structure with bonded anions, 1.02 eV higher. Part of that comparison is only on the relaxation's coarser k-points."]}, "run_times": {"this_property": ["The learned potential PET-OMat, relaxations of a supercell with a vacancy (59 atoms, 1 defect position): 32 s on 16 vCPUs (Intel Xeon).", "r²SCAN relaxation in a fixed cell, 13 runs (59 atoms, 8 k-points): from 49 s (9 steps) to 2.2 min (13 steps) on 16 vCPUs, summing to 17 min.", "r²SCAN single point, 29 runs: from 10 s (10 atoms, 162 k-points) to 76 s (59 atoms, 3×3×3 k-mesh) on 16 vCPUs, summing to 23 min.", "r²SCAN single point (10 atoms, 48 k-points): 10 s on 4 vCPUs (Intel Xeon).", "r²SCAN relaxation in a fixed cell, 2 runs (8 k-points): 5.8 min (60 atoms, 6 steps) and 7.0 min (59 atoms, 12 steps) on 4 vCPUs (Intel Xeon).", "r²SCAN single point, 5 runs (59 atoms): from 3.6 min to 9.1 min (both of those: 8 k-points, spin-polarised) on 4 vCPUs (Intel Xeon), summing to 26 min.", "Together these used 13 vCPU-hours.", "Its runs, timed or not, include those on the perfect crystal, but not any shared ones behind its element's energy.", "Besides those, the learned potential PET-OMat, relaxations with an atom of another element moved into the empty site: 7 min on 16 vCPUs (AMD EPYC), for 64 vacancies at once."]}}